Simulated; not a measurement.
{"formula": "Y2Ir3PdSi4", "space_group": "P-4m2", "property": "plasma frequency and Fermi velocity", "method": {"name": "r²SCAN", "program": "The DFT code and BoltzTraP2 26.3.1", "known_error": "In our tests on 28 metals, its plasma frequencies missed the measured ones by 13% in the median and were mostly too high, most of all in the magnets Fe and FeSn, at 1.7 and 2.6 times the measured."}, "notes": ["BoltzTraP2 interpolated the bands from 312 irreducible k-points. The sums over the Fermi surface are at 300 K, without spin–orbit coupling. The plasma frequency is Drude's, unscreened. All electrons are taken to have one mean free path λ, which isn't calculated. Correlations that make electrons heavier are left out."], "values": {"plasma_frequency_eV": 4.08, "rms_fermi_velocity_1e5_m_per_s": 5.09, "resistivity_times_mean_free_path_1e-16_ohm_m2": 15.5, "lowest_plasma_frequency_eV": 2.31, "highest_plasma_frequency_eV": 4.73, "resistivity_times_mean_free_path_along_best_axis_1e-16_ohm_m2": 11.6, "resistivity_times_mean_free_path_along_worst_axis_1e-16_ohm_m2": 47.7}, "structure": {"cell": {"a": 4.104, "c": 9.918}, "sites": [["Y", "2g", 0, 0.5, 0.258], ["Ir", "1a", 0, 0, 0], ["Ir", "2g", 0, 0.5, 0.6275], ["Pd", "1b", 0.5, 0.5, 0], ["Si", "1c", 0.5, 0.5, 0.5], ["Si", "1d", 0, 0, 0.5], ["Si", "2g", 0, 0.5, 0.8643]], "relaxed_in": "r²SCAN", "starting_structure": "a calculated one from the Alexandria database"}, "ground_state": {"method": "r²SCAN", "program": "dft", "energy_above_hull_meV_per_atom": 43, "magnetic_order": "none"}, "notes_on_the_results": {"notes": ["The plasma frequency is 4.73 eV in the ab plane and 2.31 along c, with a root mean square of 4.08. On their own k-mesh, these sums have 0.41 states per eV and atom at the Fermi level.", "The resistivity times λ is 11.6 × 10⁻¹⁶ Ω m² in the ab plane and 47.7 along c, with a harmonic mean of 15.5."]}, "run_times": {"this_property": ["r²SCAN single point with band energies (10 atoms, 256 k-points, bands at 56 k-points): 19 s on 4 vCPUs (AMD EPYC).", "r²SCAN single point with band energies, 4 runs (10 atoms, 256 k-points): from 11 s (bands at 135 k-points) to 19 s (bands at 320 k-points) on 16 vCPUs (AMD EPYC), summing to 62 s.", "BoltzTraP2, band interpolation and Boltzmann transport, 3 runs (10 atoms, 7 bands): from 3 s (135 irreducible k-points) to 4 s (312 irreducible k-points) on 4 vCPUs (AMD EPYC), summing to 11 s.", "Together these used 19 vCPU-minutes."]}}